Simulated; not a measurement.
{"formula": "RbDy2Cl7", "space_group": "Pnma", "property": "lattice thermal conductivity", "of": {"temperature_K": 600}, "method": {"name": "the phonons' Boltzmann equation with three-phonon, four-phonon and isotope scattering, and wave-like tunnelling between branches, on forces from r²SCAN+rVV10", "program": "Our DFT code, phono3py 4.13 and FourPhonon 1.3, with our own scripts for the force constants", "known_error": "In our tests near 300 K, some in PBEsol, crystals that were too anharmonic for this method or had imaginary modes came out at 0.3 to 4 times the measured value."}, "notes": ["An element's sites are numbered in the order in which the structure lists them.", "Wavevectors q are in the reciprocal axes of the conventional cell.", "Our tests of these vibrations against measurement had no crystal with a partly filled 4f shell in the core.", "The remaining notes are on the crystal's structure and ground state.", "Dy is calculated as trivalent, with its 4f electrons held in the core, so their moment and levels are left out. Its PAW file is pslibrary's, regenerated with an added f projector that was set by agreement with VASP.", "The gap in r²SCAN+rVV10 is usually too narrow, but the 4f levels that are left out, above all Pr's and Tb's, can really lie inside a wide gap, and make the real one narrower still."], "caution": "Some of these results are doubtful; see the notes after them.", "structure": {"cell": {"a": 12.595, "b": 6.89, "c": 12.582}, "sites": [["Rb", "4c", 0.0488, 0.25, 0.1914], ["Dy", "4c", 0.2339, 0.25, 0.5366], ["Dy", "4c", 0.2496, 0.25, 0.8391], ["Cl", "4c", 0.3992, 0.25, 0.684], ["Cl", "8d", 0.1137, 0.0096, 0.4177], ["Cl", "8d", 0.1285, 0.0095, 0.9575], ["Cl", "8d", 0.1722, 0.0038, 0.6901]], "relaxed_in": "r²SCAN+rVV10", "starting_structure": "a measured one from the Crystallography Open Database"}, "values": {"conductivity_W_per_m_K": null}, "ground_state": {"method": "r²SCAN+rVV10", "program": "our DFT code", "energy_above_hull_meV_per_atom": 0, "magnetic_order_without_4f_moments": "none"}, "notes_on_the_results": {"notes": ["The conductivity isn't settled, since at 600 K the calculated widths of its phonons are on average 14.8% of their frequencies, and we trust this perturbation theory only up to 8%. Without four-phonon scattering, whose calculated rates are unsure once they are so high, the mean width would be 8.6%. The fitted force constants give no imaginary phonon.", "The solution itself came to 0.43 W/(m K), as a mean over directions. That and the figures below may be far off, and count as no values. In our tests, crystals that were too anharmonic mostly came out at 0.4 to 0.9 times their measured conductivities, but CuI at 4 times. The force constants were fitted to the forces in 36 randomly displaced supercells, with Born charges found by perturbation theory in our DFT code with r²SCAN.", "By direction, the solution came to 0.22 W/(m K) along a, 0.60 along b and 0.46 along c.", "The heat capacity is 1.50 MJ/(m³ K). In displacements as large as classical thermal motion's, the cubic forces are 28% of the harmonic ones. The strongest bonds set that figure, which says little of a loosely held atom. Over all the modes, most of which carry little heat, the phonons' widths are on average 14.8% of their frequencies, and would be 8.6% without four-phonon scattering. Four-phonon collisions make 35% of the scattering of those that carry the heat.", "Half of the heat is carried by phonons below 29 cm⁻¹, and nine tenths below 170, in a spectrum that reaches 282. Half is carried by free paths of over 2.4 nm, in modes that hold 1.1% of the heat capacity. Half is carried by phonons that are faster than 1.6 km/s, and half by those that live longer than 1.6 ps. These medians follow whichever modes still carry the heat, so more scattering can raise them. Those figures are of the mean over directions. In the worst one, half of the heat is carried by modes that hold 0.17% of the heat capacity, and the carriers' velocities have a median component that way of 1.2 km/s, and their lifetimes a median of 3.1 ps. In the best, those are 1.2%, 1.3 km/s and 0.99 ps.", "By frequency, in steps of 25 cm⁻¹ from zero, the shares of the heat are 33, 36, 10, 5, 3, 2, 1, 2 and 3%, with 5% above 225. By branch, counted from the lowest at each wavevector, the first 6 carry 13, 16, 15, 2, 6 and 6%, and the other 114 together 42%.", "These are the 8 modes with the largest shares of the heat on this mesh of 175 wavevectors, each with its number of equivalent wavevectors, its frequency, speed and lifetime, and their joint share: branch 3 at q = (0, 1/7, 0), ×2, 27 cm⁻¹, 3.7 km/s, 7.2 ps, 5.5%; branch 6 at q = (1/5, 0, 1/5), ×4, 24 cm⁻¹, 3.6 km/s, 4.2 ps, 4.0%; branch 3 at q = (1/5, 1/7, 0), ×4, 27 cm⁻¹, 3.6 km/s, 2.8 ps, 3.1%; branch 2 at q = (0, 1/7, 0), ×2, 13 cm⁻¹, 1.9 km/s, 13 ps, 2.6%; branch 5 at q = (0, 0, 1/5), ×2, 22 cm⁻¹, 4.1 km/s, 3.8 ps, 2.5%; branch 2 at q = (1/5, 1/7, 1/5), ×8, 20 cm⁻¹, 1.9 km/s, 4.5 ps, 2.4%; branch 2 at q = (0, 1/7, 1/5), ×4, 19 cm⁻¹, 2.1 km/s, 5.6 ps, 2.0%; branch 14 at q = (0, 0, 2/5), ×2, 44 cm⁻¹, 3.8 km/s, 3.9 ps, 1.8%. The modes nearest Γ also stand for the longer waves that the mesh misses, so their shares, and those of the lowest frequencies, depend on the mesh. The four-phonon rates are sampled at random, so the lifetime and share of a mode that is scattered mostly that way can be far off.", "It would be 32% higher without four-phonon scattering, the same with one isotope of each element, and the same by relaxation times, which treat every collision as resisting the flow. Tunnelling between modes gives 59% of it, or 0.25 W/(m K), which is left out of the shares of the heat above. Our own correction for the longest sound waves, which phono3py's mesh samples poorly, gives 6% of the conductivity. In grains of 100 nm, whose walls scatter every phonon, it is 0.42 W/(m K), or 98% as much. That includes 0.25 W/(m K) of tunnelling, which was calculated again with the walls' scattering added to the modes' widths. Of the heat in those grains, tunnelling aside, half is carried below 31 cm⁻¹ and nine tenths below 179, and the lowest three branches carry 41%. With tunnelling, the conductivity within such a grain is 0.22 W/(m K) along a, 0.58 along b and 0.45 along c. Tunnelling isn't calculated again for the mean values without four-phonon scattering and with one isotope of each element, but is held at 0.25 W/(m K).", "By the fitted force constants, the lowest optical mode at Γ is 16 cm⁻¹, moving the atoms mostly along b, with 51% of its kinetic energy on Dy (28% on Dy1 and 23% on Dy2) and 47% on Cl (25% on Cl4 and 13% on Cl2); and the lowest mode of the waves that double the cell, at q = (1/2, 0, 0), is 8 cm⁻¹, moving the atoms mostly along b, with 46% of its kinetic energy on Dy (24% on Dy1 and 22% on Dy2), 42% on Cl (16% on Cl4 and 12% on Cl2) and 12% on Rb. Under 40 cm⁻¹ the fit can be off by tens of cm⁻¹, and can hide a weak instability. A mode can be low because its atoms are heavy, so these shares needn't show which atom is held most loosely.", "At 600 K its phonons are strongly damped. Heat then also shifts their frequencies, which is left out, and can change the value by a third or more. The 4f levels of Dy, which scatter phonons and hold heat in a real crystal, are left out.", "In its harmonic spectrum, by frozen waves, a mode at Γ or on the zone's boundary is too soft, beside the calculation's noise, to be sure of its frequency or that it's real."]}, "run_times": {"this_property": ["Drawing of randomly displaced supercells: 2 s on 4 vCPUs (AMD EPYC).", "Our DFT code, r²SCAN+rVV10 single point, 40 runs: from 15 s (120 atoms, 1 k-point) to 61 s (200 atoms, 2 k-points) on 16 vCPUs (AMD EPYC), summing to 22 min.", "Our DFT code, r²SCAN DFPT permittivity and Born charges with their ground state (40 atoms, 8 k-points, 48-point k-mesh for the field's response in a reduced basis): 13 min on 16 vCPUs (AMD EPYC).", "phono3py and FourPhonon, phonon Boltzmann transport with three-phonon scattering and randomly sampled four-phonon processes, after a fit of force constants to given forces (40 atoms, 175 three-phonon q-points): 10 min on 16 vCPUs (AMD EPYC).", "Together these used 12 vCPU-hours."]}}